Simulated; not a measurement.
{"formula": "Sr3BiO6", "space_group": "P2_1/c", "property": "magnetic ground state among collinear orders", "method": {"name": "r²SCAN", "program": "dft", "known_error": "On oxides and halides that come out as metals without a U in our tests, it told rightly whether a magnet has a net moment or is an antiferromagnet in 25 of 44, and gave moments to 32 of 38 that have no magnetic order. Its competing phases and elements may have used any of our builds. Put on one zero, their energies agreed within 0.13 meV per atom in nine of ten, but about one magnetic run in fifty ended in another state."}, "notes": ["The moments are spins alone, and a site's is that within a sphere whose radius is about 0.4 of its atom's shortest bond.", "A label such as O1 counts that element's sites, in the structure's order.", "The values with spin–orbit coupling rest on a further run, with no atom moved and the spins started along c. All the others leave it out.", "r²SCAN can give a metal moments that are too large, or that the real one lacks, and can choose the wrong order."], "caution": "Some of these results are doubtful; see the notes after them.", "structure": {"cell": {"a": 6.005, "b": 6.266, "c": 10.407, "beta": 124.75}, "sites": [["Sr", "2a", 0, 0, 0], ["Sr", "4e", 0.2226, 0.0543, 0.7432], ["Bi", "2d", 0.5, 0, 0.5], ["O", "4e", 0.1687, 0.1842, 0.4471], ["O", "4e", 0.2456, 0.7274, 0.4246], ["O", "4e", 0.3955, 0.0614, 0.2728]], "relaxed_in": "r²SCAN", "starting_structure": "a calculated one from the Alexandria database"}, "values": {"magnetic_order": "ferromagnetic", "kind_of_order_is_decided_in_this_method": false, "net_moment_μB_per_formula_unit": 1.0, "magnetisation_T": 0.072, "site_moments_μB": {"O1": 0.04, "O2": 0.23, "O3": 0.21}, "spin_polarisation_at_fermi_level_percent": -98, "whole_band_gap_of_the_insulating_spin_eV": 3.04, "with_spin_orbit": {"sizes_of_spin_moments_μB": {"O": {"from": 0.04, "to": 0.23}}, "net_spin_moment_μB_per_formula_unit": 1.0}, "without_it_on_the_same_k_points": {"sizes_of_spin_moments_μB": {"O": {"from": 0.04, "to": 0.23}}, "net_spin_moment_μB_per_formula_unit": 1.0}, "list_of_orders": [{"order": "parallel spins", "energy_meV_per_magnetic_atom": 0}, {"order": "spins opposed in none of the O2–O3 pairs at 3.05 Å, all at 3.33 Å and all of the O3–O3 pairs at 3.51 Å", "energy_meV_per_magnetic_atom": 2.1}, {"order": "spins opposed in none of the O2–O3 pairs at 3.05 Å, all at 3.33 Å and none of the O3–O3 pairs at 3.51 Å", "energy_meV_per_magnetic_atom": 3.5}]}, "ground_state": {"method": "r²SCAN", "program": "dft", "energy_above_hull_meV_per_atom": 81}, "notes_on_the_results": {"notes": ["By their coarse meshes of k-points, the list's energies can be several meV off.", "The polarisation is averaged over about 0.1 eV, and is negative since it favours the minority spin.", "The magnetic order is undecided, since the lowest states are too close to rank with confidence. One of them has opposed spins and no net moment, and the values are for another.", "This is the lowest state found from 53 collinear starts. The list's distances and energies, per magnetic atom, are from rougher runs with fewer k-points, on the structure relaxed from parallel spins. With the full k-points, and relaxed only where that promised a gain, the best other state lies 2.2 meV per magnetic atom higher. The list leaves out further states, from +3.7 up. The atoms that count as magnetic here are 2/3 of the O.", "It is a half-metal, with its gap in the majority spin. The crystal's carriers and moments are those of holes in its anions' p bands. A functional without exact exchange spreads such holes too far, and so can a hybrid on the same symmetric structure. A real crystal would probably trap them, on single anions or in bonds between two, and not be a magnetic metal."]}}